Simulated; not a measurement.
{"step": "CH3CH2CH2* → CH3CHCH2* + H*", "face": "Rh(100)", "about": "Part of a network of reactions for the thermal atomic layer deposition of Rh on itself. The slab was cut from the crystal at rev-vdW-DF2's lattice (a = 3.811 Å), and is 7.6 Å thick, with its lowest 60% of atoms held. In rev-vdW-DF2 its surface energy is 14% above that of the lowest face that was tried, (111). In rev-vdW-DF2's tests of this slab with Cl, CO and an adatom, a finer k-mesh than the energies' moved an energy of adsorption by up to 0.01 eV (0.6%), a wider cell (where the site was the same) by 0.007 eV (0.4%), and more held layers by 0.02 eV (1.1%), where the percentages are of those energies' mean size.", "method": "Plane-wave PAW DFT in our DFT code. rev-vdW-DF2 made the structures and vibrations, from starts that learned potentials proposed, and r²SCAN+rVV10, optB88-vdW and RPBE are single points on those structures. optB88-vdW is close kin to rev-vdW-DF2, so their agreement shows little, and RPBE has no dispersion, so it binds large fragments too weakly. A star marks what is adsorbed. Each fragment is alone in its cell on a clean face, where a film that grows is crowded and rough. Energies are electronic, with no zero-point energy unless they say so. The slab is Rh80, with its lowest 48 atoms held, in a cell of 1.16 nm² by 25 Å, with a dipole correction. Its k-mesh is 2×2 shifted for structures and 3×3 for energies, which are extrapolated from a Gaussian smearing of 0.2 eV. Each energy had a search for lower electronic states. rev-vdW-DF2's also tested for a magnet, and the other methods have spin only where it found one. Wavenumbers are with the slab held still, so by the reduced mass the stretch of a bond to one of its atoms is too low, by up to about half where that atom is much the lighter. Reactants and products are each at their lowest found, and apart, from runs that aren't among those timed here. Atoms count as bonded within 1.22 times the sum of their covalent radii plus 0.1 Å, and hollows of different stacking aren't told apart.", "search": "The learned potential PET-MAD began 18 scans and 40 guesses with the bonds half made, and refined the lowest, which it also tried at 24 other places. Another learned potential climbed from 32 copies of the lowest tops. DFT tried 3 of the lowest paths, and a lower one may exist. Moves between sites and conformers are taken to be faster than the step. One calculator jumped between all these structures, which is the likely cause of any warning on its trajectory's energy.", "known_errors": ["Against 15 barriers of small molecules on Ru, Rh, Ir and NiAl, derived from measurements (three are those of functionals that match molecular beams, one of them RPBE), the mean absolute error was 0.41 eV (46% of the mean size) in rev-vdW-DF2, 0.50 (55%) in r²SCAN+rVV10, 0.35 (39%) in optB88-vdW and 0.16 (18%) in RPBE. On average rev-vdW-DF2 put the 7 from the gas 0.56 eV (77%) too low, the 5 splittings on the surface 0.29 eV (31%) too low and the 3 recombinations 0.28 eV (22%) too high. In rev-vdW-DF2, 29 differences between them of over 0.2 eV (0.87 on average) were 58% off, and 86% had the right sign. So rev-vdW-DF2 missed our pass mark (0.2 eV and 25%, with differences under 50% off and 85% right in sign). RPBE met it. Trends between faces are barely tested. No measured case had a halogen, a precursor or a large ligand, or was on Mo or a silicide.", "A random 162 steps were searched again on PET-MAD alone, about three times as hard and from another seed. In rev-vdW-DF2 its top was over 0.1 eV lower (about 14% of a typical barrier) in 24, and that much higher in 11. Only 10 of the lower ones were converged saddles that lead to the products, and those were at most 0.5 eV lower.", "As a test of the program alone, VASP made r²SCAN+rVV10 single points on the same structures for 1099 steps of smaller fragments without spin. Its barriers differed from our DFT code's by a mean 0.004 eV (0.6% of their mean size), and by at most 0.03."], "outcome": "The top is a saddle that was converged on DFT's forces, with a negative curvature along its mode. DFT relaxations from its two sides gave the structures before and after it. Those could stop at 0.05 eV/Å, so either may be a shelf and no true minimum.", "top_above_the_reactants_eV": {"rev-vdW-DF2": 0.27, "r²SCAN+rVV10": 0.27, "optB88-vdW": 0.31, "RPBE": 0.42, "range": "0.15 eV, 47% of their mean size (0.04 eV without RPBE)"}, "reaction_energy_eV": {"rev-vdW-DF2": -0.49, "r²SCAN+rVV10": -0.56, "optB88-vdW": -0.46, "RPBE": -0.25, "range": "0.31 eV, 70% of their mean size (0.10 eV without RPBE)", "signs": "agree"}, "rates": {"about": "By transition-state theory, at kT/h over the highest in free energy of the top and the two sides, with no tunnelling, diffusion or count of equivalent paths. Where two fragments meet, a constant is per site, and is to be multiplied by both coverages. The adsorbate's atoms vibrate harmonically on a rigid slab, with imaginary modes and those under 50 cm⁻¹ raised to that, which understates the entropy of what is loosely bound.", "°C": [200, 300, 400], "forward": {"rev-vdW-DF2_zero_point_change_to_the_top_eV": -0.1, "rev-vdW-DF2_prefactor_over_the_top_at_300_°C_per_s": "3.3e+12", "log10_rate_constant_per_s": {"rev-vdW-DF2": [10.6, 11.0, 11.3], "r²SCAN+rVV10": [10.7, 11.1, 11.3], "optB88-vdW": [10.3, 10.7, 11.0], "RPBE": [9.1, 9.7, 10.2], "range": [1.6, 1.4, 1.1], "range_without_RPBE": [0.4, 0.4, 0.3]}}, "backward": {"rev-vdW-DF2_zero_point_change_to_the_top_eV": 0.02, "rev-vdW-DF2_prefactor_over_the_top_at_300_°C_per_s": "5.8e+12", "log10_rate_constant_per_s": {"rev-vdW-DF2": [4.4, 5.9, 6.9], "r²SCAN+rVV10": [3.7, 5.3, 6.4], "optB88-vdW": [4.3, 5.8, 6.8], "RPBE": [5.4, 6.7, 7.6], "range": [1.7, 1.4, 1.2], "range_without_RPBE": [0.7, 0.6, 0.5]}}}, "in_rev-vdW-DF2": {"apart": {"CH3CH2CH2*": "C to 2 Rh; H to 1 Rh", "CH3CHCH2*": "C to 1 Rh (×2)", "H*": "H to 2 Rh"}, "along_the_path": {"before": {"eV_against_the_top_on_the_structures_mesh": -0.26, "parting_C4–H6_Å": 1.14, "bonded": "C to 1 Rh"}, "top": {"eV_against_the_top_on_the_structures_mesh": 0.0, "parting_C4–H6_Å": 1.46, "bonded": "C to 1 Rh (×2); H to 1 Rh"}, "after": {"eV_against_the_top_on_the_structures_mesh": -0.77, "parting_C4–H6_Å": 3.74, "bonded": "C to 1 Rh (×2); H to 2 Rh"}}, "at_the_top": {"bonds_to_the_slab_Å": {"C1–Rh(s)": [2.11], "C4–Rh(s)": [2.33], "H6–Rh(s)": [1.69]}, "own_bonds_Å": {"C1–C4": 1.49, "C4–C7": 1.52}, "bader_charge_e": -0.06, "bader_charges_e": {"C1": -0.12, "C4": -0.08, "C7": 0.03}, "work_function_eV": {"clean": 5.37, "with_it": 4.76}, "d_band_centre_of_the_bonded_atoms_when_clean_eV": -1.69, "largest_move_of_a_slab_atom_Å": 0.1, "wavenumbers_cm-1": "778i 59 82 107 183 246 322 401 502 581 604 855 951 966 974 1085 1106 1159 1284 1351 1378 1414 1421 1683 2896 2919 2924 2952 2992 3004", "structure_Å": "C1 0.00 0.00 2.08; H2 0.72 -0.73 2.50; H3 0.24 1.03 2.40; C4 -1.43 -0.34 2.32; H5 -1.50 -1.31 2.86; H6 -2.11 -1.18 1.34; C7 -2.30 0.69 3.01; H8 -3.37 0.42 2.98; H9 -2.19 1.69 2.56; H10 -2.00 0.76 4.07; Rh(s) 0.59 -0.03 0.06; Rh(s) -2.07 -0.02 0.10"}}, "run_times": ["a search for a fragment's poses with the learned potential PET-MAD (90 atoms): 673 s on 16 vCPUs (Intel Xeon).", "a search for a step's saddles with the learned potential PET-MAD (90 atoms): 1,369 s on 16 vCPUs (AMD EPYC).", "rev-vdW-DF2 search for a saddle and its ends in our DFT code, with the learned potential PET-MAD choosing the steps, 2 runs (90 atoms): 550 to 2,277 s each on 16 vCPUs (AMD EPYC).", "rev-vdW-DF2 relaxation of a slab in our DFT code (80 atoms): 67 s on 16 vCPUs (Intel Xeon).", "rev-vdW-DF2 single point on a slab in our DFT code, with a search for lower electronic states, 3 runs (80 to 90 atoms): 36 to 509 s each on 16 vCPUs (AMD EPYC).", "r²SCAN+rVV10 single point on a slab in our DFT code, with a search for lower electronic states, 2 runs (80 to 90 atoms): 157 to 308 s each on 16 vCPUs (AMD EPYC).", "optB88-vdW single point on a slab in our DFT code, with a search for lower electronic states, 2 runs (80 to 90 atoms): 75 to 129 s each on 16 vCPUs (AMD EPYC, Intel Xeon).", "RPBE single point on a slab in our DFT code, with a search for lower electronic states, 2 runs (80 to 90 atoms): 66 to 153 s each on 16 vCPUs (AMD EPYC, Intel Xeon).", "searches for saddles and their ends with a learned potential, and not DFT (90 atoms): 26 s on one shared H100.", "rev-vdW-DF2 force constants of an adsorbate by finite differences in our DFT code, 2 runs (90 atoms): 786 to 1,794 s each on 16 vCPUs (AMD EPYC, Intel Xeon)."]}